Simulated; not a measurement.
{"formula": "Ba(N3)2", "space_group": "P2_1/m", "property": "relaxed structure and ground state", "method": {"name": "PBEsol", "program": "dft", "in_general": "The crystal is relaxed with density functional theory in a plane-wave PAW code, using PBEsol, a GGA functional, with spin. DFT starts from a learned potential's guess (PET-MAD or PET-OMat) where that lies near the starting structure, and from the starting structure too where the guess goes far. A few collinear magnetic orders are tried wherever a moment survives, and the relaxation keeps the starting symmetry unless such an order lowers it. All this is at 0 K, for perfectly ordered crystals, without zero-point energy, spin–orbit coupling, a Hubbard U or long-range dispersion forces."}, "values": {"volume_Å3_per_atom": 15.81, "density_g_per_cm3": 3.32, "formation_energy_eV_per_atom": -0.27, "band_gap_eV": 3.82, "least_direct_gap_eV": 3.82, "magnetic_order": "none"}, "structure": {"cell": {"a": 5.421, "b": 4.338, "c": 9.54, "beta": 99.3}, "sites": [["Ba", "2e", 0.1714, 0.25, 0.2168], ["N", "2e", 0.1369, 0.25, 0.9043], ["N", "2e", 0.3505, 0.25, 0.8916], ["N", "2e", 0.5626, 0.25, 0.8814], ["N", "2e", 0.7087, 0.25, 0.3328], ["N", "2e", 0.7433, 0.25, 0.4581], ["N", "2e", 0.7775, 0.25, 0.5835]], "relaxed_in": "PBEsol", "starting_structure": "a measured one from the Crystallography Open Database", "before_relaxation": {"space_group": "P2_1/m", "cell": {"a": 5.448, "b": 4.399, "c": 9.613, "beta": 99.64}, "sites": [["Ba", "2e", 0.1712, 0.25, 0.2179], ["N", "2e", 0.1389, 0.25, 0.9044], ["N", "2e", 0.3509, 0.25, 0.8921], ["N", "2e", 0.562, 0.25, 0.8822], ["N", "2e", 0.7114, 0.25, 0.3358], ["N", "2e", 0.7412, 0.25, 0.4589], ["N", "2e", 0.7743, 0.25, 0.5831]]}}, "measured": ["Measured at an unlisted temperature: a = 5.448 Å, b = 4.399 Å, c = 9.613 Å and β = 99.64° (Reckeweg and Simon, Zeitschrift für Naturforschung B 58, 1097, 2003; COD 7222769). The relaxed volume is 2.5% smaller. In the measured cell, the relaxed fractional coordinates put every atom within 0.03 Å of its measured place."], "notes_on_the_results": {"notes": ["Relaxed Ba(N₃)₂: space group P2_1/m, 14 atoms in the primitive cell, 15.81 Å³ per atom, 3.32 g/cm³", "Neighbours: Ba has 9 N at 2.85 to 2.96 Å [1 more N at 3.40 Å]. N1 has 1 N at 1.18 Å and 3 Ba (2 at 2.86 and 1 at 2.96 Å). N2 and N5 have 2 N at 1.17 to 1.18 Å (179 to 180° apart). N3, N4 and N6 have 1 N at 1.17 to 1.18 Å and 2 Ba at 2.85 to 2.94 Å.", "Formation energy: −0.270 eV per atom, from bcc Ba (space group Im-3m) and N₂ molecules.", "Magnetism: no moments survive from a start with parallel spins.", "Band gap (PBEsol): 3.82 eV, direct, at Γ."]}, "run_times": {"this_calculation": ["PBEsol single point, 2 runs (14 atoms): 11 s (180 k-points) and 17 s (48 k-points, spin-polarised) on 4 vCPUs (Intel Xeon).", "PBEsol relaxation (14 atoms, 48 k-points, 9 steps): 39 s on 4 vCPUs (Intel Xeon).", "PBEsol single point with band energies, 2 runs (14 atoms, 48 k-points): 5 s (bands at 5 k-points) and 15 s (bands at 102 k-points) on 4 vCPUs (Intel Xeon).", "Together these used 5.8 vCPU-minutes."]}}